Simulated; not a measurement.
{"formula": "Hf4Zr2Ga3N3", "space_group": "C2/c", "property": "electric field gradients and quadrupole couplings", "method": {"name": "r²SCAN", "program": "dft", "known_error": "In our tests on 74 crystals, 83 quadrupole couplings of various elements lay typically 10% from the measured ones, and within 25% four times in five, though small ones can be far off."}, "notes": ["The gradients are for atoms at rest. Vzz is the tensor's principal value of largest size. A coupling is the size of eQVzz/h, for the isotope's tabulated quadrupole moment Q (Stone, IAEA, INDC(NDS)-0833, 2021). A site's number counts its element's sites in the structure's order.", "Spin–orbit coupling is left out, which can move the gradients at and beside Hf. In our tests it moved some heavy elements' by next to nothing, and Bi's in Bi₂Se₃ by over half."], "values": {"sites": {"Hf1": {"Vzz_1e21_V_per_m2": 4.8, "asymmetry": 0.25, "isotope": "177Hf", "quadrupole_coupling_size_MHz": 391, "highest_NQR_line_MHz": 83.3}, "Hf2": {"Vzz_1e21_V_per_m2": 4.91, "asymmetry": 0.27, "isotope": "177Hf", "quadrupole_coupling_size_MHz": 400, "highest_NQR_line_MHz": 85.1}, "Zr": {"Vzz_1e21_V_per_m2": 2.36, "asymmetry": 0.3, "isotope": "91Zr", "quadrupole_coupling_size_MHz": 10.1, "highest_NQR_line_MHz": 2.96}, "Ga1": {"Vzz_1e21_V_per_m2": -15.2, "asymmetry": 0.13, "Vzz_axis": "at 39° to its shortest bond (to Hf)", "isotope": "69Ga", "quadrupole_coupling_size_MHz": 62.8, "highest_NQR_line_MHz": 31.5}, "Ga2": {"Vzz_1e21_V_per_m2": -15.1, "asymmetry": 0.13, "Vzz_axis": "at 39° to its shortest bond (to Hf)", "isotope": "69Ga", "quadrupole_coupling_size_MHz": 62.5, "highest_NQR_line_MHz": 31.3}, "N1": {"Vzz_1e21_V_per_m2": -0.25, "asymmetry": 0.55, "isotope": "14N", "quadrupole_coupling_size_MHz": 0.122, "highest_NQR_line_MHz": 0.108}, "N2": {"Vzz_1e21_V_per_m2": -0.23, "asymmetry": 0.2, "isotope": "14N", "quadrupole_coupling_size_MHz": 0.114, "highest_NQR_line_MHz": 0.091}}}, "structure": {"cell": {"a": 9.679, "b": 5.59, "c": 14.216, "beta": 103.12}, "sites": [["Hf", "8f", 0.1131, 0.0857, 0.0895], ["Hf", "8f", 0.2214, 0.0823, 0.4105], ["Zr", "8f", 0.0508, 0.4174, 0.9051], ["Ga", "4e", 0, 0.9376, 0.25], ["Ga", "8f", 0.1772, 0.4062, 0.2506], ["N", "4c", 0.25, 0.25, 0], ["N", "8f", 0.0848, 0.2458, 0.5]], "relaxed_in": "r²SCAN", "starting_structure": "a calculated one from the Open Quantum Materials Database"}, "ground_state": {"method": "r²SCAN", "program": "dft", "energy_above_hull_meV_per_atom": 64, "magnetic_order": "none"}, "notes_on_the_results": {"notes": ["By Löwdin's projections, Ga1's p orbital along the axis of Vzz holds 1.05 electrons, and the two across it 0.65 each on average; Ga2's p orbital along the axis of Vzz holds 1.05 electrons, and the two across it 0.65 each on average. These counts move charge from anions to cations, so they compare only between sites with like neighbours, and to about 0.03 electron. In our tests such counts followed large changes of a gradient, but not always those of about 10%.", "At Hf1, Hf2, Zr, N1 and N2, a coarser mesh of k-points may change the gradient by up to a quarter, or by 0.04 × 10²¹ V/m² where it is small."]}, "run_times": {"this_property": ["r²SCAN single point with electric field gradients, 2 runs (24 atoms): 35 s (576 k-points) and 74 s (243 k-points) on 16 vCPUs.", "r²SCAN single point (24 atoms, 243 k-points): 31 s on 16 vCPUs (AMD EPYC).", "Together these used 37 vCPU-minutes."]}}